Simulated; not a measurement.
{"formula": "BaMgZn2Ga", "space_group": "Imm2", "property": "electric field gradients and quadrupole couplings", "method": {"name": "r²SCAN", "program": "dft", "known_error": "In our tests on 74 crystals, 83 quadrupole couplings of various elements lay typically 10% from the measured ones, and within 25% four times in five, though small ones can be far off."}, "notes": ["The gradients are for atoms at rest. Vzz is the tensor's principal value of largest size. A coupling is the size of eQVzz/h, for the isotope's tabulated quadrupole moment Q (Stone, IAEA, INDC(NDS)-0833, 2021). A site's number counts its element's sites in the structure's order."], "caution": "Some of these results are doubtful; see the notes after them.", "values": {"sites": {"Ba": {"Vzz_1e21_V_per_m2": 6.84, "asymmetry": 0.02, "isotope": "137Ba", "quadrupole_coupling_size_MHz": 39.1, "highest_NQR_line_MHz": 19.5}, "Mg": {"Vzz_1e21_V_per_m2": 0.65, "asymmetry": 0.73, "isotope": "25Mg", "quadrupole_coupling_size_MHz": 3.14, "highest_NQR_line_MHz": 0.868}, "Zn1": {"Vzz_1e21_V_per_m2": -1.63, "asymmetry": 0.4, "isotope": "67Zn", "quadrupole_coupling_size_MHz": 4.8, "highest_NQR_line_MHz": 1.4}, "Zn2": {"Vzz_1e21_V_per_m2": -2.62, "asymmetry": 0.3, "isotope": "67Zn", "quadrupole_coupling_size_MHz": 7.73, "highest_NQR_line_MHz": 2.28}, "Ga": {"Vzz_1e21_V_per_m2": 3.33, "asymmetry": 0.67, "Vzz_axis": "along c (towards a neighbouring Zn)", "isotope": "69Ga", "quadrupole_coupling_size_MHz": 13.8, "highest_NQR_line_MHz": 7.38}}}, "structure": {"cell": {"a": 4.579, "b": 4.647, "c": 11.145}, "sites": [["Ba", "2a", 0, 0, 0], ["Mg", "2b", 0, 0.5, 0.2531], ["Zn", "2a", 0, 0, 0.6159], ["Zn", "2b", 0, 0.5, 0.7554], ["Ga", "2a", 0, 0, 0.3815]], "relaxed_in": "r²SCAN", "starting_structure": "a calculated one from the Alexandria database"}, "ground_state": {"method": "r²SCAN", "program": "dft", "energy_above_hull_meV_per_atom": 60, "magnetic_order": "none"}, "notes_on_the_results": {"notes": ["By Löwdin's projections, Ga's p orbital along the axis of Vzz holds 1.02 electrons, and the two across it 1.08 each on average. These counts move charge from anions to cations, so they compare only between sites with like neighbours, and to about 0.03 electron. In our tests an imbalance of under 0.2 electron followed the gradient poorly.", "At Ba, Mg, Zn1 and Zn2, a coarser mesh of k-points may change the gradient by up to a quarter, or by 0.04 × 10²¹ V/m² where it is small."]}, "run_times": {"this_property": ["r²SCAN single point with electric field gradients (5 atoms, 3,600 k-points): 23 s on 16 vCPUs (AMD EPYC).", "r²SCAN single point with electric field gradients (5 atoms, 1,600 k-points): 40 s on 4 vCPUs (AMD EPYC).", "r²SCAN single point (5 atoms, 864 k-points): 40 s on 4 vCPUs (AMD EPYC).", "Together these used 11 vCPU-minutes."]}}